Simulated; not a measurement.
{"formula": "SrFeN3", "space_group": "Cmcm", "property": "band gap and magnetic moments under pressure", "method": {"name": "r²SCAN, from cells of slightly less and more volume with the shape and atoms relaxed, at 0 K", "program": "dft", "known_error": "In our tests of r²SCAN on nine mostly stiff crystals without moments, the gap's dE/d ln V was on average 1.0 eV from the measured one and its dE/dP 7 meV per GPa, though a soft crystal's error per GPa can be many times that, and those tests say nothing of a magnet's slopes."}, "notes": ["The remaining notes are on the crystal's structure and ground state.", "r²SCAN can choose the wrong magnetic order, or give one to a crystal that really has none."], "caution": "Some of these results are doubtful; see the notes after them.", "structure": {"cell": {"a": 4.071, "b": 11.979, "c": 5.662}, "sites": [["Sr", "4c", 0, 0.3828, 0.25], ["Fe", "4c", 0, 0.0933, 0.25], ["N", "4a", 0, 0, 0], ["N", "8g", 0.1509, 0.6917, 0.25]], "relaxed_in": "r²SCAN", "starting_structure": "a calculated one from the Alexandria database"}, "values": {"gap_slope_with_pressure_meV_per_GPa": -26.5, "gap_slope_with_log_volume_eV": 2.26, "least_direct_gap_slope_with_log_volume_eV": 0.71, "log_moment_slope_with_log_volume": 1.2, "hydrostatic_bulk_modulus_GPa": 85.3}, "ground_state": {"method": "r²SCAN", "program": "dft", "energy_above_hull_meV_per_atom": 0, "band_gap_eV": 0.19, "magnetic_order": "antiferromagnetic"}, "notes_on_the_results": {"notes": ["With 1% less and more volume (steps of 0.01 in ln V), and the shape and atoms relaxed, in the same magnetic order, the pressure changes by +0.87 and −0.84 GPa, which is a bulk modulus of 85.3 GPa. Each 1% of volume changes a by 0.22%, b by 0.34% and c by 0.44%.", "The r²SCAN gap changes by −23 meV when squeezed and by +22 meV when stretched, so dE/d ln V is 2.26 eV and dE/dP is −26.5 meV per GPa.", "The least direct gap changes by −7 meV when squeezed and by +7 meV when stretched, so its dE/d ln V is 0.71 eV and its dE/dP is −8.3 meV per GPa.", "The integral of the spin density's size, which is 0.72 μB per atom, changes by −1.21% when squeezed and by +1.19% when stretched, so d ln m/d ln V is 1.20.", "In this method a strain lowers the structure's energy, so it is mechanically unstable, and these results are for it with its symmetry kept.", "A slope of under 1 eV in the volume is within the method's error, so even its sign is unsure.", "The remaining notes are on the crystal's structure and ground state.", "Calculated moments can open a gap as narrow as this crystal's in one that is really a metal, as r²SCAN's do in TaSe₂, though a real gap may also be wider."]}, "run_times": {"this_property": ["r²SCAN relaxation in a fixed cell, 6 runs (10 atoms, 320 k-points, spin-polarised): from 16 s (2 steps) to 35 s (4 steps) on 16 vCPUs (AMD EPYC), summing to 2.5 min.", "r²SCAN single point with band energies, 3 runs (10 atoms, 320 k-points, bands at 192 k-points, spin-polarised): 22 to 27 s each on 16 vCPUs (AMD EPYC), summing to 73 s.", "Together these used 60 vCPU-minutes."]}}